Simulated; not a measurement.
{"formula": "MnB", "space_group": "Pnma", "property": "vacancy", "of": {"defect": "Mn vacancy", "charge": 0}, "method": {"name": "r²SCAN supercell, relaxed in a fixed cell", "program": "dft", "known_error": "In 25 pure metals the vacancy's energy was 0.3 eV from the measured one on average and up to 1.1 eV off; no alloy or metallic compound was checked, and of magnetic compounds only two oxides, whose O vacancies were 0.3 and 0.9 eV too high."}, "notes": ["It is in a ferromagnetic supercell of 96 atoms that repeats every 9.9 Å.", "In the compound the chemical potential of Mn is at most its element's, and wherever it is lower, the vacancy costs less by as much.", "The remaining notes are on the crystal's structure and ground state.", "r²SCAN can give a metal moments that are too large, or that the real one lacks, and can choose the wrong order."], "values": {"formation_energy_with_its_atom_put_in_its_element_eV": 2.96, "the_same_with_no_atom_moved_eV": 3.1, "element_as": "antiferromagnetic δ-Mn (space group Im-3m, lower in r²SCAN than its usual form)", "change_of_net_moment_muB": -2.8}, "structure": {"cell": {"a": 5.482, "b": 2.957, "c": 4.107}, "sites": [["Mn", "4c", 0.1748, 0.25, 0.1225], ["B", "4c", 0.0339, 0.25, 0.6161]], "relaxed_in": "r²SCAN", "starting_structure": "a measured one from the Crystallography Open Database"}, "ground_state": {"method": "r²SCAN", "program": "dft", "energy_above_hull_meV_per_atom": 0, "magnetic_order": "ferromagnetic"}, "notes_on_the_results": {"notes": ["Relaxing moves the nearest atoms: 7 B by between 0.06 Å inwards and 0.07 Å outwards.", "A learned potential (PET-OMat) gave DFT its first guess, and found no other low minimum by pushing the atoms around this vacancy."]}, "run_times": {"this_property": ["The learned potential PET-OMat, relaxations of a supercell with a vacancy (95 atoms, 1 defect position): 35 s on 16 vCPUs (AMD EPYC).", "r²SCAN relaxation in a fixed cell, 2 runs (3×3×3 k-mesh, spin-polarised, 4 steps): 2.3 min (96 atoms) and 2.4 min (95 atoms) on 16 vCPUs (AMD EPYC).", "r²SCAN single point, 3 runs (spin-polarised): from 12 s (8 atoms, 2,304 k-points) to 9.4 min (95 atoms, 192 k-points) on 16 vCPUs (AMD EPYC), summing to 12 min.", "r²SCAN single point (8 atoms, 324 k-points, spin-polarised): 10 s on 4 vCPUs (AMD EPYC).", "Together these used 4.5 vCPU-hours.", "Its runs, timed or not, include those on the perfect crystal, but not any shared ones behind its element's energy."]}}